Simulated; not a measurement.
{"property": "migration barrier of a dopant or an impurity", "host": "InGaAs2", "host_structure": "ordered zinc-blende", "guest": "C", "defect": "interstitial C", "charge": 0, "unpaired_electrons": 2, "choice_of_charge": "A rough first look in r²SCAN tried the charges +4, +2, 0 and −2, and set aside +4, for which it had no lowest form that held its carriers. This one was taken as the lowest of the rest over part of the gap. It needn't be the stable one at a given Fermi level.", "definition": "The highest point of the lowest path that was found on which the guest can travel without end in at least one direction, counted from the defect's lowest form (a form is a relaxed local minimum), at a fixed charge and spin. As for diffusion in equilibrium, the path needn't pass through that form, though a guest that starts there has to get out of it first. The guest may take a host atom's site while that atom stays beside it (within 3.3 Å for the lowest form, unless the path has a lower one, and about 4.7 Å on the way, or 0.3 Å more in the larger cell). It leaves out the energy to form the defect, and any trapping at others.", "method": "Plane-wave PAW DFT in our DFT code, on the host's r²SCAN lattice, with the supercell fixed and all atoms free. Forms were relaxed from many starts and joined by climbing-image elastic bands, in r²SCAN at 420 eV, in 64 sites with 2×2×2 k-points. The search then went on from its low forms and hops in 144 sites with one mean-value k-point. In all it took 247 relaxations and 170 bands in r²SCAN. r²SCAN's barrier is from single points on the deciding structures, at 520 eV with 2×2×2 k-points. HSE06's adds to each of those the change from r²SCAN to HSE06 in the 64-site cell, where both relaxed the forms and the bands. HSE06 had no search of its own. The number of unpaired electrons was held, and a path on which it changes could be lower. There is no zero-point, thermal, spin–orbit or added dispersion term.", "known_errors": "Against measured barriers of interstitials, r²SCAN missed 13 in covalent semiconductors, mostly silicon, by 0.11 eV on average (at worst 0.75 too low); 5 of H, Li and He in TiO₂, SnO₂ and In₂O₃ by 0.42 eV on average (at worst 1.15 too low); and 10 loosely measured ones, most in nitrides, by 0.43 eV on average (at worst 1.15 too low). HSE06 did about as well. None was of a halogen or in HfO₂, ZrO₂ or Al₂O₃, and a measured barrier can include trapping or be along a harder direction. The search can miss a lower form or path. A second one, with other random starts and twice the effort, moved 3 of 97 barriers by over 0.1 eV. VASP, on the same structures, came within 0.02 eV of 18 r²SCAN barriers of closed-shell defects in hosts with a gap, on average, and 0.11 at worst.", "doubts": ["Some of these results are doubtful; see the notes after them."], "migration_barrier_eV": {"r2SCAN": 0.67, "HSE06": 0.69}, "r2SCAN_barrier_is_for_travel": "within the (0 0 1) plane", "directions": {"about": "These are r²SCAN's as relaxed, and those by extent count from form A. Directions and planes are in the conventional cell, and stand for their equivalents, which together may span more dimensions than one path does. All but the lowest had a lighter search, and so are upper bounds.", "r2SCAN_barriers_by_extent_of_travel_eV": {"within the (0 0 1) plane": 0.67, "in all three dimensions": 1.8}}, "path": {"about": "Structures and energies here are r²SCAN's as relaxed, before the final single points, and energies count from form A. A letter stands for all of a form's copies by symmetry, and a hop may be taken either way. Up to five of the lowest forms are listed, with those on the path. Other atoms than those named may lie well off their sites.", "forms": {"A": {"r2SCAN_energy_eV": 0.0, "is": "C between the sites. Nearest to the guest are 1 As at 1.84 Å, 1 Ga at 1.94 Å and 1 In at 2.23 Å."}, "B": {"r2SCAN_energy_eV": 0.11, "is": "C 0.9 Å from a site of As. Nearest to the guest are 1 As at 1.84 Å and 2 Ga at 1.98 Å."}, "C": {"r2SCAN_energy_eV": 0.17, "is": "C between the sites. Nearest to the guest are 1 As at 1.83 Å and 2 In at 2.15 to 2.16 Å."}, "D": {"r2SCAN_energy_eV": 0.45, "is": "C between the sites. Nearest to the guest are 2 As at 1.92 to 1.93 Å and 1 Ga at 1.94 Å."}, "E": {"r2SCAN_energy_eV": 0.6, "is": "C between the sites. Nearest to the guest are 2 As at 1.90 to 1.99 Å and 1 Ga at 1.90 Å."}}, "hops": [{"hop": 1, "between": ["E", "A"], "largest_moves": "C by 1.8 Å and As by 1.2 Å", "r2SCAN_energies_along_it_eV": [0.6, 0.64, 0.67, 0.2, 0.11, 0.0], "is_the_highest": true}, {"hop": 2, "between": ["B", "A"], "largest_moves": "C by 1.4 Å", "r2SCAN_energies_along_it_eV": [0.11, 0.4, 0.22, 0.14, 0.1, 0.0]}], "a_sequence_of_hops_that_repeats": [1, 1, 2, 2], "at_the_highest_saddle": "Nearest to the guest are 1 As at 1.88 Å, 1 Ga at 1.89 Å and 1 As at 2.30 Å."}, "other_spins_with_energies_over_this_lowest_form": [{"unpaired_electrons": 0, "is_a_closed_shell": true, "lowest_form_eV": {"r2SCAN": 0.0, "HSE06": -0.08}, "top_of_its_path_eV": {"r2SCAN": 0.6, "HSE06": 0.6}}], "r2SCAN_as_relaxed_by_sites_in_the_supercell_eV": {"64": 0.68, "144": 0.67, "64, for the larger cell's form and saddle": 0.68}, "structures": {"about": "The cells are the host's r²SCAN ones. The atoms are those within 4.5 Å of the guest, in Å from it, as r²SCAN relaxed them. The saddle needn't lie beside the lowest form.", "space_group": "P-4m2 (115)", "conventional_cell_ang": [[4.153, 0.0, 0.0], [0.0, 4.153, 0.0], [0.0, 0.0, 5.924]], "supercell_ang": [[12.458, 0.0, 11.847], [0.0, 12.458, 11.847], [0.0, -12.458, 11.847]], "lowest_form": ["C 0.00 0.00 0.00", "As 1.59 0.91 -0.21", "Ga -1.40 0.38 1.29", "In 0.57 -1.56 -1.48", "As -1.31 -1.57 2.81", "In 0.90 2.92 -1.73", "As -3.49 0.54 0.03", "Ga 3.25 0.62 1.54", "As 0.81 -3.64 0.08", "As -1.35 -1.54 -3.22", "As -1.23 2.53 2.65", "In -3.39 -1.52 -1.57", "Ga -1.27 -3.62 1.44", "As 2.91 -1.50 2.77", "As -1.26 2.63 -3.15", "As 2.77 -1.47 -3.05"], "highest_saddle": ["C 0.00 0.00 0.00", "As 0.39 1.44 1.14", "Ga 0.95 -1.57 -0.42", "As -1.41 -0.93 -1.56", "In -1.67 1.12 2.70", "Ga 0.51 3.34 -0.40", "As 2.85 -1.20 -1.86", "As 0.64 -3.44 1.04", "Ga -3.59 -1.05 -0.38", "In -1.51 1.01 -3.32", "In 2.60 1.03 2.55", "As -3.63 1.03 0.98", "As -1.54 3.13 -1.76", "In -1.50 -3.12 2.54", "In 2.60 1.00 -3.30", "As 2.61 3.09 -1.72"]}, "notes_on_the_results": {"doubts": ["The search reached its limit of time before it had tried every likely hop, so a lower path is likelier than usual.", "In r²SCAN, with 0 unpaired electrons, a form that isn't compact lies up to 0.2 eV below the one that the barrier counts from. So the defect may change its spin, and rearrange or break up, before it travels.", "In r²SCAN, at the highest saddle, a mostly filled level lies 0.22 eV above the host's conduction edge, so with that method's gap the defect may not hold this charge there.", "In HSE06 the form with 0 unpaired electrons is 0.08 eV lower, and its own barrier is 0.68 eV."]}, "warnings_in_any_run_including_those_set_aside": {"cutoff_below_recommended": "The cutoff of 420 eV is below the recommended 500 eV.", "lost_moment": "An atom or the cell lost its initial magnetic moment.", "barrier_in_doubt": "The path is highest at an end point, so it has no barrier, to the accuracy of force_tolerance.", "changed_spin": "The magnetic moment of an atom or the cell changed by 0.1 Bohr magnetons between two SCF runs.", "neb_end_point": "The first end point is at least 0.008 eV higher than another geometry on the same side of the energy maximum, so the barrier from this end point is underestimated.", "neb_electronic_states": "The barrier may be based on energies from two different electronic states."}, "run_times": ["a first look at one charge, with several r²SCAN relaxations side by side, in our DFT code (65 atoms): 1,389 s on 16 vCPUs (AMD EPYC).", "a stretch of the search, which is many r²SCAN relaxations and elastic bands, in our DFT code, 8 runs (65 to 145 atoms): 1,811 to 7,087 s each on 32 vCPUs (AMD EPYC).", "r²SCAN single point, in our DFT code, 6 runs (65 atoms): 39 to 94 s each on 16 vCPUs (AMD EPYC).", "a stretch of the search, which is many r²SCAN relaxations and elastic bands, in our DFT code, 16 runs (65 to 145 atoms): 1,297 to 6,862 s each on 16 vCPUs (AMD EPYC).", "r²SCAN single point, at the higher cutoff and on the finer mesh, in our DFT code, 11 runs (145 atoms): 243 to 627 s each on 16 vCPUs (AMD EPYC).", "relaxations in r²SCAN and then in HSE06, in our DFT code, 6 runs (65 atoms): 465 to 1,041 s each on 16 vCPUs (AMD EPYC).", "elastic bands in r²SCAN and then in HSE06, with their ends' relaxations, in our DFT code (65 atoms): 3,975 s on 32 vCPUs (AMD EPYC).", "HSE06 single point, in our DFT code, 2 runs (65 atoms): 464 to 758 s each on 16 vCPUs (AMD EPYC).", "elastic bands in r²SCAN and then in HSE06, with their ends' relaxations, in our DFT code, 4 runs (65 atoms): 1,884 to 3,237 s each on 16 vCPUs (AMD EPYC).", "r²SCAN single points that test a closed shell against spin-polarised states, in our DFT code (145 atoms): 748 s on 16 vCPUs (AMD EPYC).", "r²SCAN and HSE06 single points that test a closed shell against spin-polarised states, in our DFT code, 2 runs (65 atoms): 2,238 to 2,661 s each on 16 vCPUs (AMD EPYC).", "r²SCAN and HSE06 single points that test a closed shell against spin-polarised states, in our DFT code (65 atoms): 1,471 s on 32 vCPUs (AMD EPYC)."]}